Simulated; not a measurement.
{"formula": "WMoNi6", "space_group": "Pmm2", "property": "optical response and colour of a metal", "method": {"name": "r²SCAN", "program": "dft", "known_error": "In our tests on 21 metals, its reflectance near 633 nm missed the measured one by 4 percentage points in the median, but by 19 to 28 in copper, TiN and AuAl₂, and in an earlier test by 38 in VN."}, "notes": ["The spectrum is that of independent particles, without local fields or spin–orbit coupling. The free electrons' damping isn't calculated, but taken as 0.1 eV. The transitions between bands are smeared by 0.1 eV, and their lifetimes, which would smooth peaks and dips, are left out.", "A reflectance is a flat surface's at normal incidence, and the colour is that of its mirror reflection in daylight. They and ε are means over polarisations. The film is free-standing and has that mean ε, and the sunlight is AM1.5G. The sphere is far smaller than the wavelength, and a value for a range is a mean over photon energy.", "The lowest plasmon is taken as the first energy at which ε₁ rises through zero with an ε₂ under 2, or under 5 if that zero is sharp. The strongest peak of energy loss can lie far higher. Over 8 eV ε₁ often grazes zero, so the plasmon can be many eV wide, and another zero could have counted. Its energy hasn't been tested against measurement."], "structure": {"cell": {"a": 4.202, "b": 4.98, "c": 4.418}, "sites": [["W", "1a", 0, 0, 0], ["Mo", "1d", 0.5, 0.5, 0.3085], ["Ni", "1b", 0, 0.5, 0.9886], ["Ni", "1c", 0.5, 0, 0.3197], ["Ni", "2g", 0, 0.252, 0.4948], ["Ni", "2h", 0.5, 0.2485, 0.8135]], "relaxed_in": "r²SCAN", "starting_structure": "a calculated one from the Open Quantum Materials Database"}, "values": {"unscreened_plasma_energy_of_free_electrons_eV": 3.77, "least_unscreened_plasma_energy_over_polarisations_eV": 2.5, "polarisation_of_plasmon_and_onset": "along b", "lowest_plasmon_eV": 15.56, "interband_onset_eV": null, "reflectance_percent": {"450 nm": 66, "550 nm": 63, "633 nm": 62, "650 nm": 62}, "permittivity_at_633_nm": {"ε1": 11, "ε2": 42}, "interband_ε2": {"0.5 eV": 31, "0.75 eV": 31, "1 eV": 44, "1.25 eV": 43, "1.5 eV": 47, "2 eV": 43, "3 eV": 28, "5 eV": 9.3}, "colour_CIELAB": {"L*": 84, "a*": 1, "b*": -2, "C*": 2}, "sunlight_absorbed_by_an_opaque_piece_percent": 37, "daylight_through_a_10_nm_film_percent": 9, "width_of_hyperbolic_range_eV": 0.0, "absorption_of_a_small_sphere_in_water_um2_per_um3": {"400 to 700 nm": 6.9, "700 to 1350 nm": 2.6}, "mean_interband_ε2_from_800_to_2500_nm": 39}, "ground_state": {"method": "r²SCAN", "program": "dft", "energy_above_hull_meV_per_atom": 0, "magnetic_order": "none"}, "notes_on_the_results": {"notes": ["The free electrons' plasma energy is 3.77 eV (2.7 along a, 5.4 along b and 2.5 along c). The plasmon is given for light polarised along b, where the crystal conducts best. That polarisation's ε₁ first rises through zero at 1.19 eV, but with an ε₂ of 35 that is too damped to count as a plasmon. The lowest zero that is sharp, or has little loss, is the plasmon at 15.56 eV.", "Up to 8 eV, the mean ε₂ of the transitions between bands has local peaks of 47 at 1.6 eV and 5.1 at 7.4 eV. For light polarised along b, the ε₂ of the transitions between bands is already over 1 at 0.3 eV, the lowest energy that is looked at, so no onset is given. A clear window, in which it stays under 1 just above the plasmon, is looked for only where the plasmon lies under 5 eV.", "The absorption of a small sphere of it in water has no strong, clear peak between 0.5 and 5 eV, but rises to 49 μm² per μm³ by 5 eV. The sphere's plasmon needs ε₁ near −3.5 and a small ε₂.", "From 0.3 eV, the lowest energy that is looked at, to 1.18 eV, ε₁ is negative for one polarisation and positive for another, and that is the widest of several such stretches. But to count as hyperbolic it has to be larger in size than ε₂ in both, and no such range is 0.05 eV wide. Within that stretch it comes nearest at 0.53 eV, where ε is 26 + 27i along a, −55 + 61i along b and 20 + 31i along c."]}, "run_times": {"this_property": ["r²SCAN single point with independent-particle optics (8 atoms, 600 k-points, 150-point k-mesh for the optics, 141 bands, k·p interpolation between the k-points): 2.1 min on 4 vCPUs (AMD EPYC)."]}}